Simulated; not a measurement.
{"formula": "LaYAg", "space_group": "Cmcm", "property": "plasma frequency and Fermi velocity", "method": {"name": "r²SCAN", "program": "The DFT code and BoltzTraP2 26.3.1", "known_error": "In our tests on 28 metals, its plasma frequencies missed the measured ones by 13% in the median and were mostly too high, most of all in the magnets Fe and FeSn, at 1.7 and 2.6 times the measured."}, "notes": ["BoltzTraP2 interpolated the bands from 220 irreducible k-points. The sums over the Fermi surface are at 300 K, without spin–orbit coupling. The plasma frequency is Drude's, unscreened. All electrons are taken to have one mean free path λ, which isn't calculated. Correlations that make electrons heavier are left out."], "structure": {"cell": {"a": 3.755, "b": 17.093, "c": 5.511}, "sites": [["La", "4c", 0, 0.0768, 0.25], ["Y", "4c", 0, 0.7741, 0.25], ["Ag", "4c", 0, 0.4115, 0.25]], "relaxed_in": "r²SCAN", "starting_structure": "a calculated one from the Alexandria database"}, "values": {"plasma_frequency_eV": 3.23, "rms_fermi_velocity_1e5_m_per_s": 3.62, "resistivity_times_mean_free_path_1e-16_ohm_m2": 18.0, "lowest_plasma_frequency_eV": 2.35, "highest_plasma_frequency_eV": 4.02, "resistivity_times_mean_free_path_along_best_axis_1e-16_ohm_m2": 11.4, "resistivity_times_mean_free_path_along_worst_axis_1e-16_ohm_m2": 29.9}, "ground_state": {"method": "r²SCAN", "program": "dft", "energy_above_hull_meV_per_atom": 53, "magnetic_order": "none"}, "notes_on_the_results": {"notes": ["The plasma frequency is 4.02 eV along c, 3.09 along a and 2.35 along b, with a root mean square of 3.23. On their own k-mesh, these sums have 0.89 states per eV and atom at the Fermi level.", "The resistivity times λ is 11.4 × 10⁻¹⁶ Ω m² along c, 21.9 along a and 29.9 along b, with a harmonic mean of 18.0."]}, "run_times": {"this_property": ["r²SCAN single point with band energies (6 atoms, 288 k-points, bands at 96 k-points): 20 s on 4 vCPUs (AMD EPYC).", "r²SCAN single point with band energies, 2 runs (6 atoms, 288 k-points): 8 s (bands at 320 k-points) and 9 s (bands at 220 k-points) on 16 vCPUs (AMD EPYC).", "BoltzTraP2, band interpolation and Boltzmann transport, 2 runs (6 atoms, 6 bands): 5 s (96 irreducible k-points) and 5 s (220 irreducible k-points) on 4 vCPUs (AMD EPYC).", "Together these used 6.5 vCPU-minutes."]}}